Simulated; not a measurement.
{"formula": "KRhTeO6", "space_group": "P312", "property": "relaxed structure and formation energy", "method": {"name": "r²SCAN", "program": "dft", "known_error": "On oxides and halides in our tests, it missed measured formation enthalpies by 0.07 eV per atom and volumes by 1% on average. Its competing phases and elements may have used any of our builds. Put on one zero, their energies agreed within 0.13 meV per atom in nine of ten, but about one magnetic run in fifty ended in another state."}, "notes": ["A learned potential took the relaxation's first steps, and DFT finished it. No distortion of lower symmetry was looked for, except any that an order of spins or orbitals brings, so the crystal may be unstable against one.", "The values with spin–orbit coupling rest on a further run, with no atom moved and the spins started along c. All the others leave it out.", "The hull is built from a list of measured and predicted phases of these elements, in the same method. Most of those were relaxed by a learned potential and then loosely by DFT, which in a few left the potential's cell as it was.", "In our tests the cohesive energies of 22 transition metals missed by 0.4 eV per atom on average, and a compound carries its elements' errors in proportion.", "The formation energy is relative to bcc K, fcc Rh, trigonal Te and O₂ molecules.", "Our list of phases has no other structure of this formula, so none was compared.", "Its gap is called direct or indirect in the zone of the magnetic cell, which is twice as large as the crystal's primitive cell and folds its bands.", "The magnetic orders were compared without spin–orbit coupling, which is strong on Rh, and can change which is lowest.", "r²SCAN can choose the wrong magnetic order, or give one to a crystal that really has none."], "caution": "Some of these results are doubtful; see the notes after them.", "structure": {"cell": {"a": 5.191, "c": 5.985}, "sites": [["K", "1a", 0, 0, 0], ["Rh", "1d", "1/3", "2/3", 0.5], ["Te", "1f", "2/3", "1/3", 0.5], ["O", "6l", 0.3876, 0.0019, 0.3164]], "relaxed_in": "r²SCAN", "before_relaxation": {"source": "a calculated one from the Alexandria database", "space_group": "P312", "cell": {"a": 5.269, "c": 6.078}, "sites": [["K", "1a", 0, 0, 0], ["Rh", "1d", "1/3", "2/3", 0.5], ["Te", "1f", "2/3", "1/3", 0.5], ["O", "6l", 0.3837, 0.0019, 0.3172]]}}, "values": {"formation_energy_eV_per_atom": -1.118, "energy_above_hull_meV_per_atom": 48, "cohesive_energy_eV_per_atom": 3.96, "band_gap_eV": 0.42, "gap_is_direct": false, "least_direct_gap_eV": 0.5, "density_g_per_cm3": 4.35, "volume_Å3_per_atom": 15.52, "magnetic_order": "antiferromagnetic", "kind_of_order_is_decided_in_this_method": false, "net_moment_μB_per_formula_unit": 0.0, "formation_energy_with_spin_orbit_eV_per_atom": -1.111, "band_gap_with_spin_orbit_eV": 0.4, "dimensions_of_bonding": 3, "is_polar": false, "nearest_neighbours_Å": {"Te–O": 1.94, "Rh–O": 1.96, "K–O": 2.76}, "neighbours": {"K": "6 O at 2.76 Å [KO₆ octahedron, angles 78 to 102°]", "Rh": "6 O at 1.96 Å [RhO₆ octahedron, angles 79 to 100°]", "Te": "6 O at 1.94 Å [TeO₆ octahedron, angles 80 to 100°]", "O": "1 Te at 1.94 Å, 1 Rh at 1.96 Å (Te–O–Rh 100°) and 1 K at 2.76 Å"}, "lowest_mixture_of_other_formulas": [{"formula": "K2RhTe3O12", "space_group": "R-3m", "share_of_atoms": 0.5, "formation_energy_eV_per_atom": -1.244, "structure_is_by_analogy": true}, {"formula": "RhO2", "space_group": "P4_2/mnm", "share_of_atoms": 0.25, "formation_energy_eV_per_atom": -0.956, "structure_is_from": "the Materials Project"}, {"formula": "K2TeO4", "space_group": "C2/c", "share_of_atoms": 0.194, "formation_energy_eV_per_atom": -1.558, "structure_is_from": "our own calculations"}, {"formula": "O2", "space_group": "C2/m", "share_of_atoms": 0.056, "formation_energy_eV_per_atom": -0.028, "structure_is_from": "the Materials Project"}], "energy_above_that_mixture_meV_per_atom": 48}, "notes_on_the_results": {"notes": ["The lowest orders that were compared lie within 1 meV per magnetic atom of each other, so in this method the crystal would order only below about 10 K, if at all, unless other pairs of spins couple more strongly.", "Through its 6 O, Rh shares edges with 3 Te. Through its 6 O, Te shares edges with 3 Rh. That count leaves out K.", "The magnetic order is undecided, since the lowest states are too close to rank with confidence.", "The gap depends on the order: in r²SCAN and on the same k-points, another state, with a net moment of 2.0 μB per formula unit, has a gap that is 0.10 eV narrower.", "Without a U, the gap in r²SCAN of a compound with moments on an open d shell can be several times too narrow."]}, "run_times": {"relaxation_and_ground_state": ["The learned potential PET-MAD, first guess at the structure, which DFT may not use (9 atoms): 13 s on 4 vCPUs (Intel Xeon).", "r²SCAN single point, 10 runs: from 8 s (9 atoms, 5×5×5 k-mesh, light settings) to 43 s (9 atoms, 8×8×8 k-mesh, spin-polarised) on 4 vCPUs (Intel Xeon), summing to 3.7 min.", "r²SCAN single point, 3 runs (18 atoms, spin-polarised): from 5 s (96 k-points, light settings) to 16 s (224 k-points) on 16 vCPUs, summing to 36 s.", "r²SCAN relaxation, 2 runs (spin-polarised): 32 s (18 atoms, 72 k-points, 5 steps) and 33 s (9 atoms, 294 k-points, 6 steps) on 16 vCPUs (Intel Xeon).", "r²SCAN single point with band energies, 3 runs (18 atoms, spin-polarised): from 14 s (48 k-points, bands at 14 k-points) to 36 s (224 k-points, bands at 44 k-points) on 16 vCPUs, summing to 81 s.", "r²SCAN+SOC single point with band energies (18 atoms, 48 k-points, bands at 14 k-points): 43 s on 16 vCPUs (Intel Xeon).", "Together these used 76 vCPU-minutes."]}}